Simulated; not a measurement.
{"formula": "BaV2O6", "space_group": "P2_1/c", "property": "elastic stiffness", "method": {"name": "r²SCAN, from the stresses under strains of about 1% with the atoms relaxed, at 0 K", "program": "dft", "known_error": "In our tests of r²SCAN on semiconductors and insulators without moments, the bulk modulus was typically 6% from the measured one (167 crystals), and the shear modulus 4%, mostly too high (57)."}, "notes": ["The constants are the independent ones, in Voigt's notation, with x along a and y in the plane of a and b.", "The first three moduli are a polycrystal's, as Hill's means of Reuss's and Voigt's bounds, and they give the sound speeds and the Debye temperature. The hydrostatic bulk modulus is a single crystal's, in the limit of zero pressure. The minimum conductivity is Cahill's estimate of what vibrations alone would carry in the same solid fully disordered, at high temperature, and isn't the crystal's.", "An elastically stable crystal can still have unstable vibrations.", "The remaining notes are on the crystal's structure and ground state.", "In our tests on thirteen oxides of pentavalent V, the gap in r²SCAN was from 13% narrower than the measured one to 30% wider, and more often wider."], "caution": "Some of these results are doubtful; see the notes after them.", "values": {"bulk_modulus_GPa": 71.6, "shear_modulus_GPa": 38.8, "young_modulus_GPa": 98.6, "poisson_ratio": 0.27, "elastically_stable": true, "elastic_constants_GPa": {"C11": 74.9, "C12": 65.1, "C13": 30.0, "C22": 158, "C23": 64.4, "C33": 168, "C44": 55.3, "C55": 27.1, "C66": 65.0, "C15": 8.2, "C25": -11.0, "C35": -10.9, "C46": -15.0}, "density_g_per_cm3": 4.64, "hydrostatic_bulk_modulus_GPa": 63.3, "bulk_modulus_bounds_GPa": [63.3, 79.9], "shear_modulus_bounds_GPa": [32.1, 45.5], "universal_anisotropy_index": 2.4, "bulk_over_shear_modulus": 1.84, "young_moduli_along_x_y_z_GPa": [41.5, 83.0, 139], "linear_compressibilities_along_x_y_z_per_TPa": [12.6, -0.59, 3.76], "longitudinal_sound_speed_km_per_s": 5.15, "transverse_sound_speed_km_per_s": 2.89, "mean_sound_speed_km_per_s": 3.22, "debye_temperature_K": 404, "minimum_lattice_thermal_conductivity_W_per_m_K": 1.1}, "measured": ["Measured on BaV2O6 (C222): bulk modulus 50 GPa (powder X-ray diffraction in a diamond anvil cell below 4 GPa)."], "structure": {"cell": {"a": 4.563, "b": 5.302, "c": 9.934, "beta": 93.85}, "sites": [["Ba", "2a", 0, 0, 0], ["V", "4e", 0.4071, 0.029, 0.3559], ["O", "4e", 0.0488, 0.0395, 0.3491], ["O", "4e", 0.4886, 0.6551, 0.716], ["O", "4e", 0.4976, 0.7182, 0.9766]], "relaxed_in": "r²SCAN", "starting_structure": "a guess, made by putting other elements into another crystal's structure, and relaxing or resizing it with learned potentials"}, "ground_state": {"method": "r²SCAN", "program": "dft", "energy_above_hull_meV_per_atom": 26, "magnetic_order": "none"}, "notes_on_the_results": {"notes": ["The crystal is so anisotropic that its polycrystal's shear modulus, and what follows from that, is only a rough guide.", "The remaining notes are on the crystal's structure and ground state.", "The crystal lies 26 meV per atom above another structure of this formula, one from the Materials Project in space group C222."]}, "run_times": {"this_property": ["r²SCAN relaxation in a fixed cell for the elastic constants, 9 runs (18 atoms, 80 k-points): from 9 s (2 steps) to 20 s (6 steps) on 16 vCPUs (AMD EPYC), summing to 2.3 min."]}}